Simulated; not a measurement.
{"formula": "HgB2F6", "space_group": "C2/c", "property": "band gap", "method": {"name": "HSE06, without phonons or spin–orbit coupling, but for the values that name the coupling", "program": "dft", "known_error": "In our tests on 150 semiconductors to which it gave 1 to 4 eV, HSE06 missed the measured gap by 0.3 eV on average, and was up to about 1 eV too narrow in ionic ones."}, "notes": ["The change that spin–orbit coupling makes to the gap is from HSE06 made self-consistent with it.", "Coordinates of k are in the reciprocal axes of the conventional cell."], "caution": "The crystal's structure or ground state is in some doubt; see the notes after the results.", "values": {"band_gap_eV": 3.74, "gap_type": "indirect", "valence_top_at": "Γ", "conduction_bottom_at": "zone-boundary point k = (1, 0, 0)", "least_direct_gap_eV": 3.81, "least_direct_gap_at": "zone-boundary point k = (1, 0, 0)", "band_gap_with_spin_orbit_eV": 3.71, "least_direct_gap_with_spin_orbit_eV": 3.78}, "structure": {"cell": {"a": 12.439, "b": 11.151, "c": 4.599, "beta": 106.97}, "sites": [["Hg", "4e", 0, 0.1026, 0.25], ["B", "8f", 0.1649, 0.3891, 0.0043], ["F", "8f", 0.1193, 0.3175, 0.7762], ["F", "8f", 0.1052, 0.4295, 0.1789], ["F", "8f", 0.2281, 0.0833, 0.9289]], "relaxed_in": "r²SCAN+rVV10", "starting_structure": "a calculated one from the Alexandria database"}, "ground_state": {"method": "r²SCAN+rVV10", "program": "dft", "energy_above_hull_meV_per_atom": 72, "band_gap_eV": 3.39, "band_gap_with_spin_orbit_eV": 3.35, "magnetic_order": "none"}, "notes_on_the_results": {"notes": ["The remaining notes are on the crystal's structure and ground state.", "The crystal's relaxation moved far from the starting structure."]}, "run_times": {"this_property": ["HSE06 single point with band energies, 2 runs (18 atoms): 11 s (18 k-points, bands at 1 k-point) and 34 s (24 k-points, bands at 3 k-points) on 16 vCPUs (Intel Xeon).", "HSE06+SOC single point with band energies (18 atoms, 18 k-points, bands at 1 k-point): 87 s on 16 vCPUs (Intel Xeon).", "Together these used 35 vCPU-minutes."]}}